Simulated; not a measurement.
{"formula": "NaBa3Ir2O9", "space_group": "P6_3/mmc", "property": "magnetic ground state among collinear orders", "method": {"name": "r²SCAN", "program": "dft", "known_error": "On insulators without a U in our tests, it told rightly whether a magnet has a net moment or is an antiferromagnet in 124 of 135, missed measured ordered moments by 0.4 μB on average, and gave an order to 9 of 22 that really have none. Its competing phases and elements may have used any of our builds. Put on one zero, their energies agreed within 0.13 meV per atom in nine of ten, but about one magnetic run in fifty ended in another state."}, "notes": ["The moments are spins alone, and a site's is that within a sphere whose radius is about 0.4 of its atom's shortest bond. That holds only a third to three quarters of a 4d or 5d ion's spin.", "A label such as O1 counts that element's sites, in the structure's order.", "The values with spin–orbit coupling rest on a further run, with no atom moved and the spins started along c. All the others leave it out.", "The ground state's two gaps alone don't show whether spin–orbit coupling has inverted the bands.", "With spin–orbit coupling a gap in r²SCAN is usually too narrow, unless the bands are inverted, so it needn't be nearer the real one than the gap without.", "The magnetic orders were compared without spin–orbit coupling, which is strong on Ir, and can change which is lowest."], "caution": "Some of these results are doubtful; see the notes after them.", "values": {"magnetic_order": "antiferromagnetic", "kind_of_order_is_decided_in_this_method": false, "net_moment_μB_per_formula_unit": 0.0, "site_moments_μB": {"Ir": [0.94, -0.94], "O1": [0.08, -0.08], "O2": [0.24, -0.24]}, "with_spin_orbit": {"sizes_of_spin_moments_μB": {"Ir": 0.89, "O": {"from": 0.08, "to": 0.23}}}, "without_it_on_the_same_k_points": {"sizes_of_spin_moments_μB": {"Ir": 0.94, "O": {"from": 0.08, "to": 0.24}}}, "list_of_orders": [{"order": "spins opposed in all of the Ir–Ir pairs at 2.51 Å and none at 5.78 Å (0.7 μB on Ir)", "energy_meV_per_magnetic_atom": -31}, {"order": "the ground state's order (spins opposed in none of the Ir–Ir pairs at 2.51 Å and all at 5.78 Å)", "energy_meV_per_magnetic_atom": -29}, {"order": "spins opposed in all of the Ir–Ir pairs at 2.51 Å and all at 5.78 Å (0.7 μB on Ir)", "energy_meV_per_magnetic_atom": -23}, {"order": "spins opposed in all of the Ir–Ir pairs at 2.51 Å and 2/3 at 5.78 Å (0.7 μB on Ir)", "energy_meV_per_magnetic_atom": -23}, {"order": "parallel spins (0.5 μB on Ir)", "energy_meV_per_magnetic_atom": 0}]}, "structure": {"cell": {"a": 5.9, "c": 14.389}, "sites": [["Na", "2a", 0, 0, 0], ["Ba", "2b", 0, 0, 0.25], ["Ba", "4f", "1/3", "2/3", 0.0888], ["Ir", "4f", "1/3", "2/3", 0.6594], ["O", "6h", 0.5111, 0.0222, 0.25], ["O", "12k", 0.1784, 0.3568, 0.5894]], "relaxed_in": "r²SCAN", "starting_structure": "a measured one from the Crystallography Open Database"}, "ground_state": {"method": "r²SCAN", "program": "dft", "energy_above_hull_meV_per_atom": 0}, "notes_on_the_results": {"notes": ["By their coarse meshes of k-points, the list's energies can be several meV off.", "The magnetic order is undecided, since the states that were compared may fill their orbitals differently. The values are for the one that ends lowest. Spins are parallel out to 2.61 Å, and opposed in all of the Ir–Ir pairs at 5.71 Å and in none at 5.90 Å. The spins form alternating (100) layers, 1.7 to 3.4 Å apart.", "This is the lowest state found from 15 collinear starts. The list's distances and energies, per Ir, are from rougher runs with fewer k-points, on the structure relaxed from parallel spins. With the two compared states relaxed and with the full k-points, this state lies 88 meV per Ir below parallel spins. The order that is lowest in the list has no final run to set against this one, so the pattern of the opposed spins is in doubt. The list leaves out further states, from −20 up. In the list, the states at −31, −23 and 0 are metals.", "This order ends lower than in the list, after a relaxation that shifts atoms by up to 0.06 Å.", "The starting structure's symmetry leaves electrons in a partly filled degenerate level, which this order's lower symmetry splits. Parallel spins weren't found with it split alike, so the difference between the two isn't a coupling of spins alone.", "Without a U, the gap in r²SCAN of a compound with moments on an open d shell can be several times too narrow."]}}